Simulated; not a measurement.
{"formula": "Ca8Fe3N8", "space_group": "C2/m", "property": "band gap", "method": {"name": "HSE06, without phonons or spin–orbit coupling", "program": "dft", "known_error": "In our tests HSE06 and r²SCAN disagreed on which magnets are half-metals, as on Co₂MnSi and Co₂FeSi, and we have no test of one spin's gap against measurement."}, "notes": ["HSE06 exaggerates a metal's splitting of the spins, and can make a half-metal of one that really has no such gap, or no moments.", "The calculation keeps the crystal's symmetry, so it could miss a gap that needs orbitals or charges to order, or atoms to pair.", "The remaining notes are on the crystal's structure and ground state.", "r²SCAN can give a metal moments that are too large, or that the real one lacks, and can choose the wrong order."], "caution": "The crystal's structure or ground state is in some doubt; see the notes after the results.", "values": {"band_gap_eV": 0.0, "gap_of_one_spin_eV": 1.75}, "structure": {"cell": {"a": 17.786, "b": 4.969, "c": 7.073, "beta": 106.24}, "sites": [["Ca", "4i", 0.0919, 0, 0.4679], ["Ca", "4i", 0.1669, 0, 0.97], ["Ca", "4i", 0.3015, 0, 0.6914], ["Ca", "4i", 0.4694, 0, 0.2432], ["Fe", "2a", 0, 0, 0], ["Fe", "4i", 0.312, 0, 0.2928], ["N", "4i", 0.0302, 0, 0.7719], ["N", "4i", 0.2198, 0, 0.331], ["N", "4i", 0.3231, 0, 0.0581], ["N", "4i", 0.3955, 0, 0.4948]], "relaxed_in": "r²SCAN", "starting_structure": "a calculated one from the Materials Project"}, "ground_state": {"method": "r²SCAN", "program": "dft", "energy_above_hull_meV_per_atom": 7, "band_gap_eV": 0.0, "magnetic_order": "ferrimagnetic"}, "notes_on_the_results": {"notes": ["The valence and conduction bands overlap, by at least 0.46 eV.", "It is a half-metal in HSE06: the minority spin has a gap of 1.75 eV, with the Fermi level about 0.9 eV above the gap's lower edge.", "In r²SCAN it is a half-metal too.", "The remaining notes are on the crystal's structure and ground state.", "The ground state's bands, in r²SCAN, touch or overlap only slightly, and that functional can close a real gap."]}, "run_times": {"this_property": ["HSE06 single point with band energies (19 atoms, 64 k-points, bands at 12 k-points, spin-polarised): 1.7 min on 16 vCPUs (AMD EPYC).", "HSE06 single point with band energies (19 atoms, 64 k-points, bands at 12 k-points, spin-polarised): 86 s on 32 vCPUs (AMD EPYC).", "PBEsol+U single point, 4 runs (19 atoms, 9 k-points, spin-polarised): 9 to 16 s each on 4 vCPUs (AMD EPYC), summing to 51 s.", "PBEsol+U search for the lowest filling of the orbitals (19 atoms, 9 k-points, spin-polarised, light settings): 39 s on 4 vCPUs (AMD EPYC).", "Together these used 79 vCPU-minutes."]}}